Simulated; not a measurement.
{"subject": "Diffusion of Ar along the coincidence interface of Cu(111) with Ru(0001)", "series": ["Solutes and the host's own atoms diffusing along the coincidence interface of Cu(111) with Ru(0001), in which the moving element changes", "Diffusion of Ar along interfaces of Cu (fcc), in which the liner or cap changes"], "method": "Plane-wave PAW r²SCAN, at a cutoff of 450 eV, with no spin–orbit coupling, zero-point energy, tunnelling or entropy. The periodic cell has 417 sites and one defect, 15.8 Å from its images. Its size is fixed, as are the atoms at its second interface, 14.7 Å away through the Cu and 8.7 Å on the other side. The perfect crystal's cell has 108 sites, and meshes that are about as dense. A learned potential proposed the defect's forms and the hops between them, some of several atoms at once, from 4.5 Å into the Cu, where heights are negative, to 1.0 Å beyond the interface. The guest wasn't tried on the sites of the Ru or inside that, where it may lie lower. An optimiser of ours then relaxed on r²SCAN's forces the forms that might be lowest, and the forms and saddles of the lowest routes, aiming at 0.03 eV/Å, on 2 k-points and with a Gaussian smearing of 0.25 eV. Those runs had no spin. Hops in which atoms pass from site to site in a ring round the cell were left out. Each relaxed hop was traced from end to end, in steps that move no atom by more than about 1 Å, so a short one may have no points but its ends and its top. No frequencies were calculated. Each energy is a single point on 12 k-points, with a search for lower electronic states, extrapolated from a smearing of 0.15 eV. There the program solves a few k-points and interpolates to the rest, and the search's trials take a coarser mesh. The other methods are such single points on r²SCAN's deciding structures, on 12 k-points, scaled to their own volume of Cu: PBEsol (360 eV, lengths × 0.9964) and RPBE (360 eV, lengths × 1.0269). Lengths, charges and moments are r²SCAN's. A route is a chain of hops that carries Ar on without end, at least partly along the named direction, and its migration barrier is its highest point over that defect's lowest form. A guest and its vacancy or extra atom travel together, within about half the cell's width, so routes on which they part are left out. Each activation energy counts from the lowest state in its own cell, so where the interface binds the mover it can have a higher one than the crystal and still carry more. An activation energy adds the cost of forming that defect from the lowest state of Ar in the same cell, with the host's atoms taken from or given to the perfect crystal.", "known_errors": "In random cases without a gap, a second search, twice as hard and on another potential, changed the easiest direction's value by 0.03 eV on average (2% of the mean value), and by over 0.1 eV in 4 of 32, and the other direction's by 0.02 eV on average (1% of the mean value), and by over 0.1 eV in 3 of 32. In tests, mostly of metals' grain boundaries, a new search in a cell of about twice the area changed the easiest direction's value by 0.15 eV on average (8% of the mean value), and by over 0.1 eV in 7 of 12, and the other direction's by 0.13 eV on average (6% of the mean value), and by over 0.1 eV in 3 of 11. One ordered boundary or interface at 0 K isn't a real one, which is more disordered and has many routes.", "lab_check": "This sort missed its lab check, of activation energies along wires' interfaces. Differences between liners or caps were off by 0.39 eV, or 128% of their measured size. Real liners and caps are often amorphous, and ours are crystals.", "clean_interface": {"method": "r²SCAN", "surface_cells_of_wire_and_partner": [13, 12], "angle_between_their_shortest_lattice_vectors_deg": 16.1, "wire_strain_percent": 0, "partner_principal_strains_percent": [-2.7, -2.7], "wire_thickness_A": 14.7, "partner_thickness_A": 8.7, "wire_atoms_in_a_full_layer": 13, "wire_atoms_added_at_the_interface": 0, "wires_outer_layers": [{"atoms": 13, "spacing_from_the_partners_first_layer_A": 2.29}], "pairs_across_the_interface": {"Cu-Ru": {"shortest_A": 2.47, "within_3.34_A": {"pairs_per_nm2": 58.4, "mean_A": 2.85}}}, "work_of_separation_J_m2": 3.27, "work_of_parting_one_layer_within_the_wire_J_m2": 3.22, "found_by": "learned potentials' searches over translations and the number of the wire's atoms, with the lowest forms relaxed in r²SCAN. The orientation and termination were chosen, and the interface was kept sharp."}, "doubts": ["This cell has three times the area of our usual one for this interface, in which a defect can join its own image, so other movers' values in that one aren't strictly comparable."], "in_the_perfect_crystal": [{"defect": "Ar on a site", "searched": {"PET-MAD": {"starts": 5, "forms": 1}, "r²SCAN": {"forms": 1}}, "forms": [{"form": "A", "Ar": {"neighbours_A": {"Cu": [2.67, 2.67, 2.67, 2.67, 2.67, 2.67, 2.67, 2.67, 2.67, 2.67, 2.67, 2.67]}, "next_atom_beyond_those_A": 3.57, "Voronoi_volume_A3": 13.4, "from_the_nearest_Cu_site_A": 0.01, "Bader_charge_e": -0.15}, "over_the_lowest_form_eV": {"r²SCAN": 0.0}}], "lowest_form_over_the_lowest_state_of_Ar_here_eV": {"r²SCAN": 0.01, "PBEsol": 0.0, "RPBE": 0.03}}, {"defect": "Ar in place of Cu, with one Cu vacancy", "searched": {"PET-MAD": {"starts": 20, "forms": 5, "paths": 7}, "r²SCAN": {"forms": 2, "paths": 1}}, "forms": [{"form": "A", "Ar": {"neighbours_A": {"Cu": [2.44, 2.44, 2.44, 2.44]}, "next_atom_beyond_those_A": 2.89, "Voronoi_volume_A3": 16.1, "from_the_nearest_Cu_site_A": 1.26, "Bader_charge_e": -0.11}, "emptiest_Cu_site_before_it_was_emptied": {"neighbours_A": {"Cu": [2.53, 2.53, 2.53, 2.53, 2.53, 2.53, 2.53, 2.53, 2.53, 2.53, 2.53, 2.53]}, "next_atom_beyond_those_A": 3.58, "Voronoi_volume_A3": 11.4}, "nearest_atom_to_that_site_now_A": 1.27, "Ar_to_that_A": 1.27, "over_the_lowest_form_eV": {"r²SCAN": 0.0}}, {"form": "B", "Ar": {"neighbours_A": {"Cu": [2.66, 2.66, 2.66, 2.66, 2.67, 2.67, 2.67, 2.67, 2.68, 2.68, 2.7, 2.7]}, "next_atom_beyond_those_A": 3.56, "Voronoi_volume_A3": 13.5, "from_the_nearest_Cu_site_A": 0.01, "Bader_charge_e": -0.15}, "emptiest_Cu_site_before_it_was_emptied": {"neighbours_A": {"Cu": [2.53, 2.53, 2.53, 2.53, 2.53, 2.53, 2.53, 2.53, 2.53, 2.53, 2.53, 2.53]}, "next_atom_beyond_those_A": 3.58, "Voronoi_volume_A3": 11.4}, "nearest_atom_to_that_site_now_A": 2.37, "Ar_to_that_A": 4.37, "over_the_lowest_form_eV": {"r²SCAN": 1.13}}], "lowest_form_over_the_lowest_state_of_Ar_here_eV": {"r²SCAN": 0.0, "PBEsol": 0.14, "RPBE": 0.0}, "main_hops": [{"hop": 1, "between_forms": ["A", "B"], "atoms_that_move_A": [["Cu", 2.38], ["Ar", 1.26]], "Ar_at_the_top": {"neighbours_A": {"Cu": [2.51, 2.53, 2.57, 2.64, 2.66, 2.73, 2.78, 2.8, 2.81, 2.83, 2.87, 2.93]}, "next_atom_beyond_those_A": 3.3, "Voronoi_volume_A3": 14.1, "Bader_charge_e": -0.14}, "top_over_its_two_ends_eV": {"r²SCAN": [1.31, 0.18]}, "top_over_the_lowest_form_eV": {"r²SCAN": 1.31}}], "lowest_route_in_any_direction": {"hops_in_a_repeat": 4, "repeat_A": 2.53, "highest_hop": 1, "migration_barrier_eV": {"r²SCAN": 1.31, "PBEsol": 1.3, "RPBE": 1.14}}}, {"defect": "Ar as an interstitial, or on a site beside an interstitial Cu atom", "not_calculated": "The learned potential put this defect's forms, and any routes that it found, over 1 eV above another's."}], "at_the_interface": [{"defect": "Ar on a site", "searched": {"PET-MAD": {"starts": 26, "forms": 10}, "r²SCAN": {"forms": 1}}, "forms": [{"form": "A", "Ar": {"height_A": -1.16, "neighbours_A": {"Ru": [2.43], "Cu": [2.66, 2.67, 2.68, 2.7, 2.72, 2.72, 2.74, 2.75, 2.75]}, "next_atom_beyond_those_A": 3.35, "Voronoi_volume_A3": 14.6, "from_the_nearest_Cu_site_A": 0.28, "Bader_charge_e": -0.14}, "over_the_lowest_form_eV": {"r²SCAN": 0.0}}], "lowest_form_over_the_lowest_state_of_Ar_here_eV": {"r²SCAN": 0.07, "PBEsol": 0.0, "RPBE": 0.06}}, {"defect": "Ar in place of Cu, with one Cu vacancy", "searched": {"PET-MAD": {"starts": 280, "forms": 150, "paths": 330}, "r²SCAN": {"forms": 7, "paths": 8, "further_tops_looked_at": 6}}, "forms": [{"form": "A", "Ar": {"height_A": -1.17, "neighbours_A": {"Cu": [2.41, 2.57, 2.57, 2.89, 2.93], "Ru": [2.64, 2.81]}, "next_atom_beyond_those_A": 3.22, "Voronoi_volume_A3": 17.1, "from_the_nearest_Cu_site_A": 1.22, "Bader_charge_e": -0.11}, "emptiest_Cu_site_before_it_was_emptied": {"height_A": -1.24, "neighbours_A": {"Cu": [2.44, 2.46, 2.49, 2.51, 2.51, 2.51, 2.53, 2.59, 2.6], "Ru": [2.47]}, "next_atom_beyond_those_A": 3.17, "Voronoi_volume_A3": 12.2}, "nearest_atom_to_that_site_now_A": 1.3, "Ar_to_that_A": 1.3, "over_the_lowest_form_eV": {"r²SCAN": 0.0}}, {"form": "B", "Ar": {"height_A": -1.18, "neighbours_A": {"Cu": [2.44, 2.53, 2.55, 2.79, 3.02, 3.09, 3.1], "Ru": [2.53, 3.07]}, "next_atom_beyond_those_A": 3.15, "Voronoi_volume_A3": 16.8, "from_the_nearest_Cu_site_A": 1.09, "Bader_charge_e": -0.11}, "emptiest_Cu_site_before_it_was_emptied": {"height_A": -1.12, "neighbours_A": {"Cu": [2.41, 2.44, 2.5, 2.53, 2.55, 2.57, 2.59, 2.6, 2.63], "Ru": [2.56, 2.68]}, "next_atom_beyond_those_A": 3.18, "Voronoi_volume_A3": 12.2}, "nearest_atom_to_that_site_now_A": 1.57, "Ar_to_that_A": 1.57, "over_the_lowest_form_eV": {"r²SCAN": 0.42}}, {"form": "C", "Ar": {"height_A": -1.16, "neighbours_A": {"Cu": [2.43, 2.5, 2.57], "Ru": [2.46]}, "next_atom_beyond_those_A": 2.85, "Voronoi_volume_A3": 17.2, "from_the_nearest_Cu_site_A": 1.26, "Bader_charge_e": -0.11}, "emptiest_Cu_site_before_it_was_emptied": {"height_A": -1.12, "neighbours_A": {"Cu": [2.41, 2.44, 2.5, 2.53, 2.55, 2.57, 2.59, 2.6, 2.63], "Ru": [2.56, 2.68]}, "next_atom_beyond_those_A": 3.18, "Voronoi_volume_A3": 12.2}, "nearest_atom_to_that_site_now_A": 1.27, "Ar_to_that_A": 1.27, "over_the_lowest_form_eV": {"r²SCAN": 0.5}}], "lowest_form_over_the_lowest_state_of_Ar_here_eV": {"r²SCAN": 0.0, "PBEsol": 0.07, "RPBE": 0.0}, "main_hops": [{"hop": 1, "between_forms": ["one that isn't listed", "one that isn't listed"], "atoms_that_move_A": [["Cu", 2.35], ["Cu", 0.89], ["Cu", 0.88]], "Cu_at_the_top": {"height_A": -1.08, "neighbours_A": {"Cu": [2.3, 2.48, 2.48, 2.5], "Ru": [2.51]}, "next_atom_beyond_those_A": 2.83, "Voronoi_volume_A3": 14.5, "Bader_charge_e": 0.06}, "top_over_the_lowest_form_eV": {"r²SCAN": 1.72}}, {"hop": 2, "between_forms": ["one that isn't listed", "B"], "atoms_that_move_A": [["Cu", 3.1], ["Ar", 0.88]], "Ar_at_the_top": {"height_A": -1.24, "neighbours_A": {"Cu": [2.3, 2.66, 2.67, 2.71, 2.78, 2.82, 2.84, 2.85], "Ru": [2.49]}, "next_atom_beyond_those_A": 3.43, "Voronoi_volume_A3": 15.3, "Bader_charge_e": -0.13}, "top_over_the_lowest_form_eV": {"r²SCAN": 1.81}}, {"hop": 3, "between_forms": ["C", "B"], "atoms_that_move_A": [["Cu", 3.0], ["Ar", 1.61]], "Ar_at_the_top": {"height_A": -1.26, "neighbours_A": {"Cu": [2.35, 2.55, 2.56, 2.67, 2.69, 2.73, 2.94, 2.94], "Ru": [2.69, 2.91]}, "next_atom_beyond_those_A": 3.34, "Voronoi_volume_A3": 14.7, "Bader_charge_e": -0.14}, "top_over_its_two_ends_eV": {"r²SCAN": [1.32, 1.4]}, "top_over_the_lowest_form_eV": {"r²SCAN": 1.82}}], "lowest_route_along_[-101]": {"hops_in_a_repeat": 13, "repeat_A": {"[-101]": 6.32, "[1-21]": 6.57}, "highest_hop": 3, "migration_barrier_eV": {"r²SCAN": 1.82, "PBEsol": 1.83, "RPBE": 1.64}}, "lowest_route_along_[1-21]": {"hops_in_a_repeat": 13, "repeat_A": {"[-101]": 6.32, "[1-21]": 6.57}, "highest_hop": 3, "migration_barrier_eV": {"r²SCAN": 1.82, "PBEsol": 1.83, "RPBE": 1.64}}}, {"defect": "Ar as an interstitial, or on a site beside an interstitial Cu atom", "not_calculated": "The learned potential put this defect's forms, and any routes that it found, over 1 eV above another's."}], "result": {"in the perfect crystal": {"carried_in_r²SCAN_by": "Ar in place of Cu, with one Cu vacancy", "activation_energy_eV": {"r²SCAN": 1.31, "PBEsol": 1.44, "RPBE": 1.14}}, "along [-101]": {"carried_in_r²SCAN_by": "Ar in place of Cu, with one Cu vacancy", "activation_energy_eV": {"r²SCAN": 1.82, "PBEsol": 1.91, "RPBE": 1.64}}, "along [1-21]": {"carried_in_r²SCAN_by": "Ar in place of Cu, with one Cu vacancy", "activation_energy_eV": {"r²SCAN": 1.82, "PBEsol": 1.91, "RPBE": 1.64}}, "segregation_energy_eV_negative_if_bound": {"r²SCAN": -0.68, "PBEsol": -0.56, "RPBE": -0.58}, "easiest_top_over_the_lowest_state_in_the_perfect_crystal_eV": {"r²SCAN": 1.14, "PBEsol": 1.35, "RPBE": 1.06}, "easiest_direction_less_the_perfect_crystal_eV": {"r²SCAN": 0.51, "PBEsol": 0.47, "RPBE": 0.5}, "agreement": "The methods agree on the sign. In r²SCAN, PBEsol and RPBE the activation energy is higher along the interface. They span 0.04 eV, or 8% of the largest.", "with_the_segregation_energy_counted": {"about": "That difference plus the segregation energy is the change in the activation energy of the flux of Ar, while it's dilute and in equilibrium with the perfect crystal. A strongly bound one soon fills its sites, and then gains less.", "easiest_direction_less_the_perfect_crystal_eV": {"r²SCAN": -0.17, "PBEsol": -0.09, "RPBE": -0.08}, "agreement": "The methods agree on the sign. In r²SCAN, PBEsol and RPBE that flux has a lower activation energy along the interface. They span 0.09 eV, or 53% of the largest."}, "log10_rates": {"about": "The common logarithm of (kT/h) exp(−E/kT), per second, with that activation energy as E. The prefactor is assumed, and entropies and correlation are left out, so it may be off by a few powers of ten.", "at_100_C": {"easiest direction": {"r²SCAN": -11.7, "PBEsol": -12.9, "RPBE": -9.3, "spread": 3.6}, "perfect crystal": {"r²SCAN": -4.8, "PBEsol": -6.6, "RPBE": -2.5, "spread": 4.1}}, "at_400_C": {"easiest direction": {"r²SCAN": -0.5, "PBEsol": -1.2, "RPBE": 0.9, "spread": 2.1}, "perfect crystal": {"r²SCAN": 3.3, "PBEsol": 2.4, "RPBE": 4.6, "spread": 2.2}}}}, "structures": {"of": "Ar in place of Cu, with one Cu vacancy, at the interface, relaxed in r²SCAN", "cell_A": [[-3.7923, 15.3264, 0.0], [-11.3769, -10.9474, 0.0], [0.0, 0.0, 23.3596]], "interface_at_z_A": 11.68, "symbols": "Ru Ru Ru Ru Ru Ru Ru Ru Ru Ru Ru Ru Ru Ru Ru Ru Ru Ru Ru Ru Ru Ru Ru Ru Ru Ru Ru Ru Ru Ru Ru Ru Ru Ru Ru Ru Cu Cu Cu Cu Cu Cu Cu Cu Cu Cu Cu Cu Cu Cu Cu Cu Cu Cu Cu Cu Cu Cu Cu Cu Cu Cu Cu Cu Cu Cu Cu Cu Cu Cu Cu Cu Cu Cu Cu Ru Ru Ru Ru Ru Ru Ru Ru Ru Ru Ru Ru Ru Ru Ru Ru Ru Ru Ru Ru Ru Ru Ru Ru Ru Ru Ru Ru Ru Ru Ru Ru Ru Ru Ru Ru Ru Ru Ru Ru Ru Ru Ru Ru Ru Ru Ru Ru Ru Ru Ru Ru Ru Ru Ru Ru Ru Ru Ru Ru Ru Ru Ru Ru Ru Ru Ru Ru Ru Ru Ru Ru Ru Ru Ru Ru Ru Ru Ru Ru Ru Ru Ru Ru Ru Ru Ru Ru Ru Ru Ru Ru Ru Ru Ru Ru Ru Ru Ru Ru Ru Ru Ru Ru Ru Ru Ru Ru Cu Cu Cu Cu Cu Cu Cu Cu Cu Cu Cu Cu Cu Cu Cu Cu Cu Cu Cu Cu Cu Cu Cu Cu Cu Cu Cu Cu Cu Cu Cu Cu Cu Cu Cu Cu Cu Cu Cu Cu Cu Cu Cu Cu Cu Cu Cu Cu Cu Cu Cu Cu Cu Cu Cu Cu Cu Cu Cu Cu Cu Cu Cu Cu Cu Cu Cu Cu Cu Cu Cu Cu Cu Cu Cu Cu Cu Cu Cu Cu Cu Cu Cu Cu Cu Cu Cu Cu Cu Cu Cu Cu Cu Cu Cu Cu Cu Cu Cu Cu Cu Cu Cu Cu Cu Cu Cu Cu Cu Cu Cu Cu Cu Cu Cu Cu Cu Cu Cu Cu Cu Cu Cu Cu Cu Cu Cu Cu Cu Cu Cu Cu Cu Cu Cu Cu Cu Cu Cu Cu Cu Cu Cu Cu Cu Cu Cu Cu Cu Cu Cu Cu Cu Cu Cu Cu Cu Cu Cu Cu Cu Cu Cu Cu Cu Cu Cu Cu Cu Cu Cu Cu Cu Cu Cu Cu Cu Cu Cu Cu Cu Cu Cu Cu Cu Cu Cu Cu Cu Cu Cu Cu Cu Cu Cu Cu Cu Cu Cu Cu Cu Cu Cu Cu Cu Cu Cu Cu Cu Cu Cu Cu Cu Cu Cu Cu Cu Cu Cu Cu Cu Cu Cu Cu Cu Cu Cu Cu Cu Cu Cu Cu Ar", "lowest_form_A": [[-15.15, 4.38, 19.22], [-3.14, 3.22, 19.2], [-2.56, 0.69, 19.21], [-8.22, 4.76, 19.21], [-5.67, 4.04, 19.2], [-5.11, 1.44, 19.2], [-10.78, 5.44, 19.21], [-7.6, 2.21, 19.21], [-6.98, -0.37, 19.22], [-12.61, 3.62, 19.21], [-10.09, 2.89, 19.21], [-9.49, 0.32, 19.22], [-6.3, 6.56, 19.22], [5.71, 5.42, 19.2], [6.29, 2.88, 19.21], [0.62, 6.95, 19.21], [3.18, 6.23, 19.2], [3.74, 3.63, 19.2], [-1.93, 7.63, 19.21], [1.25, 4.4, 19.21], [1.86, 1.82, 19.22], [-3.76, 5.81, 19.21], [-1.25, 5.08, 19.21], [-0.64, 2.51, 19.22], [-12.62, 13.13, 19.22], [-0.62, 11.98, 19.2], [-0.04, 9.44, 19.21], [-5.7, 13.52, 19.21], [-3.14, 12.8, 19.2], [-2.58, 10.2, 19.2], [-8.25, 14.2, 19.21], [-5.07, 10.97, 19.21], [-4.46, 8.39, 19.22], [-10.09, 12.38, 19.21], [-7.57, 11.64, 19.21], [-6.96, 9.08, 19.22], [-2.05, 1.56, 21.5], [-12.31, 1.55, 21.6], [-13.63, 3.63, 21.5], [-8.44, -0.75, 21.44], [-9.72, 1.51, 21.48], [-11.02, 3.68, 21.46], [-5.84, -0.76, 21.48], [-7.1, 1.33, 21.5], [-8.45, 3.56, 21.46], [-3.31, -0.72, 21.46], [-4.51, 1.46, 21.6], [-5.96, 3.51, 21.6], [-7.22, 5.77, 21.48], [6.8, 3.75, 21.5], [-3.46, 3.74, 21.6], [-4.78, 5.82, 21.5], [0.41, 1.44, 21.44], [-0.87, 3.7, 21.48], [-2.17, 5.87, 21.46], [3.01, 1.43, 21.48], [1.75, 3.52, 21.5], [0.4, 5.75, 21.46], [5.54, 1.46, 21.46], [4.34, 3.64, 21.6], [2.89, 5.7, 21.6], [1.63, 7.96, 21.48], [0.48, 10.32, 21.5], [-9.78, 10.31, 21.6], [-11.1, 12.38, 21.5], [-5.91, 8.01, 21.44], [-7.19, 10.26, 21.48], [-8.49, 12.44, 21.46], [-3.31, 8.0, 21.48], [-4.57, 10.09, 21.5], [-5.92, 12.32, 21.46], [-0.78, 8.03, 21.46], [-1.98, 10.21, 21.6], [-3.43, 12.26, 21.6], [-4.69, 14.53, 21.48], [-1.04, 1.06, 12.81], [-4.24, 4.38, 12.84], [-3.56, 1.82, 12.83], [-9.23, 5.83, 12.88], [-6.73, 5.07, 12.83], [-6.11, 2.5, 12.82], [-5.46, 0.0, 12.83], [-8.62, 3.25, 12.89], [-8.04, 0.7, 12.8], [-7.37, -1.82, 12.82], [-11.2, 4.0, 12.85], [-10.57, 1.44, 12.86], [-6.32, 6.55, 14.95], [-3.17, 3.26, 14.96], [-2.53, 0.71, 14.94], [-8.2, 4.72, 14.95], [-5.68, 3.99, 14.96], [-5.06, 1.44, 14.97], [-10.75, 5.46, 14.93], [-7.58, 2.16, 14.93], [-6.95, -0.38, 14.95], [-12.64, 3.63, 14.92], [-10.12, 2.89, 14.93], [-9.49, 0.34, 14.95], [-1.06, 1.07, 17.1], [-4.21, 4.36, 17.12], [-3.59, 1.8, 17.11], [-9.28, 5.81, 17.08], [-6.74, 5.09, 17.1], [-6.12, 2.54, 17.12], [-5.48, -0.02, 17.1], [-8.65, 3.27, 17.09], [-8.01, 0.72, 17.1], [-13.69, 4.72, 17.1], [-11.16, 4.0, 17.08], [-10.54, 1.44, 17.1], [7.81, 3.24, 12.82], [4.6, 6.56, 12.84], [5.29, 4.0, 12.82], [-0.37, 8.01, 12.83], [2.12, 7.25, 12.83], [2.73, 4.7, 12.83], [3.41, 2.19, 12.8], [0.2, 5.41, 12.84], [0.82, 2.88, 12.81], [1.47, 0.37, 12.8], [-2.33, 6.22, 12.84], [-1.72, 3.64, 12.83], [2.53, 8.74, 14.94], [5.68, 5.45, 14.95], [6.32, 2.9, 14.95], [0.63, 6.91, 14.92], [3.16, 6.18, 14.96], [3.79, 3.64, 14.96], [-1.9, 7.66, 14.92], [1.26, 4.35, 14.94], [1.9, 1.81, 14.93], [-3.8, 5.82, 14.94], [-1.27, 5.09, 14.92], [-0.64, 2.53, 14.94], [7.79, 3.26, 17.1], [4.64, 6.55, 17.12], [5.26, 3.99, 17.11], [-0.43, 8.0, 17.08], [2.1, 7.28, 17.1], [2.73, 4.73, 17.12], [3.36, 2.17, 17.1], [0.2, 5.46, 17.08], [0.83, 2.9, 17.1], [-4.84, 6.92, 17.1], [-2.31, 6.19, 17.08], [-1.69, 3.63, 17.1], [1.49, 9.83, 12.81], [-1.71, 13.13, 12.82], [-1.04, 10.58, 12.83], [-6.7, 14.57, 12.83], [-4.21, 13.81, 12.82], [-3.59, 11.26, 12.83], [-2.93, 8.76, 12.82], [-6.14, 11.97, 12.83], [-5.5, 9.45, 12.82], [-4.84, 6.94, 12.82], [-8.66, 12.78, 12.84], [-8.04, 10.2, 12.82], [-3.79, 15.3, 14.94], [-0.64, 12.02, 14.96], [-0.0, 9.47, 14.94], [-5.69, 13.47, 14.92], [-3.16, 12.75, 14.96], [-2.53, 10.21, 14.96], [-8.22, 14.22, 14.92], [-5.06, 10.92, 14.94], [-4.42, 8.38, 14.94], [-10.12, 12.38, 14.94], [-7.6, 11.65, 14.92], [-6.96, 9.1, 14.94], [1.47, 9.83, 17.1], [-1.68, 13.12, 17.11], [-1.06, 10.55, 17.12], [-6.75, 14.57, 17.08], [-4.22, 13.85, 17.1], [-3.59, 11.3, 17.12], [-2.96, 8.74, 17.1], [-6.12, 12.03, 17.08], [-5.49, 9.48, 17.1], [-11.17, 13.48, 17.1], [-8.64, 12.75, 17.08], [-8.01, 10.2, 17.1], [-0.84, 0.7, 0.18], [-10.98, 0.73, 0.22], [-12.25, 2.95, 0.23], [-7.18, -1.45, 0.18], [-8.46, 0.7, 0.18], [-9.74, 2.91, 0.19], [-10.95, 5.11, 0.19], [-5.9, 0.71, 0.22], [-7.21, 2.86, 0.23], [-8.44, 5.06, 0.19], [-3.34, 0.7, 0.24], [-4.65, 2.9, 0.28], [-5.93, 5.08, 0.22], [-14.76, 4.36, 2.26], [-9.72, -0.03, 2.26], [-10.99, 2.17, 2.27], [-12.25, 4.38, 2.26], [-7.2, -0.01, 2.26], [-8.48, 2.16, 2.26], [-9.72, 4.36, 2.25], [-4.66, -0.01, 2.28], [-5.94, 2.17, 2.3], [-7.19, 4.35, 2.27], [-2.12, -0.03, 2.27], [-3.4, 2.17, 2.3], [-4.66, 4.37, 2.3], [-10.99, 3.63, 4.31], [-5.94, -0.74, 4.34], [-7.22, 1.44, 4.34], [-8.47, 3.63, 4.32], [-3.41, -0.75, 4.33], [-4.68, 1.44, 4.35], [-5.94, 3.64, 4.36], [-7.18, 5.83, 4.32], [-2.14, 1.43, 4.34], [-12.25, 1.44, 4.35], [-13.51, 3.64, 4.34], [-8.47, -0.76, 4.33], [-9.74, 1.43, 4.32], [-9.74, 2.88, 6.36], [-11.04, 5.12, 6.32], [-5.97, 0.72, 6.41], [-7.22, 2.91, 6.41], [-8.44, 5.12, 6.34], [-3.43, 0.7, 6.4], [-4.69, 2.9, 6.42], [-5.93, 5.1, 6.41], [-0.88, 0.7, 6.41], [-11.0, 0.68, 6.39], [-12.25, 2.91, 6.4], [-7.22, -1.48, 6.41], [-8.49, 0.68, 6.38], [-8.47, 2.12, 8.41], [-9.76, 4.45, 8.21], [-4.74, -0.01, 8.44], [-5.98, 2.19, 8.49], [-7.23, 4.39, 8.47], [-2.17, -0.01, 8.46], [-3.46, 2.14, 8.48], [-4.7, 4.34, 8.5], [-14.76, 4.38, 8.5], [-9.76, -0.09, 8.46], [-11.0, 2.11, 8.43], [-12.26, 4.37, 8.44], [-7.24, -0.04, 8.5], [-12.18, 1.38, 10.58], [-9.65, 1.13, 10.53], [-13.44, 3.59, 10.55], [-5.98, -0.88, 10.54], [-3.54, -0.72, 10.44], [-7.18, 1.44, 10.54], [-4.77, 1.44, 10.58], [-7.34, 5.95, 10.56], [-2.22, 1.46, 10.56], [-6.06, 3.7, 10.57], [-8.43, -0.86, 10.59], [8.01, 2.89, 0.18], [-2.13, 2.92, 0.22], [-3.41, 5.14, 0.24], [1.67, 0.73, 0.17], [0.38, 2.89, 0.17], [-0.89, 5.1, 0.19], [-2.1, 7.3, 0.19], [2.95, 2.9, 0.22], [1.63, 5.05, 0.23], [0.41, 7.25, 0.19], [5.51, 2.89, 0.23], [4.2, 5.09, 0.28], [2.92, 7.26, 0.22], [-5.91, 6.56, 2.26], [-0.88, 2.16, 2.26], [-2.15, 4.37, 2.27], [-3.4, 6.58, 2.27], [1.64, 2.18, 2.25], [0.36, 4.35, 2.26], [-0.87, 6.55, 2.26], [4.2, 2.18, 2.26], [2.91, 4.36, 2.29], [1.66, 6.54, 2.27], [6.74, 2.16, 2.26], [5.46, 4.36, 2.29], [4.19, 6.56, 2.29], [-2.15, 5.83, 4.32], [2.9, 1.46, 4.31], [1.62, 3.64, 4.32], [0.37, 5.82, 4.32], [5.44, 1.44, 4.31], [4.17, 3.63, 4.34], [2.91, 5.82, 4.34], [1.66, 8.0, 4.33], [6.71, 3.62, 4.34], [-3.41, 3.63, 4.35], [-4.67, 5.84, 4.34], [0.38, 1.44, 4.32], [-0.9, 3.62, 4.32], [-0.91, 5.08, 6.37], [-2.18, 7.29, 6.38], [2.87, 2.93, 6.38], [1.62, 5.1, 6.38], [0.36, 7.27, 6.37], [5.42, 2.9, 6.39], [4.16, 5.08, 6.41], [2.92, 7.27, 6.4], [7.97, 2.91, 6.4], [-2.16, 2.87, 6.4], [-3.43, 5.09, 6.4], [1.63, 0.73, 6.39], [0.35, 2.9, 6.4], [0.35, 4.38, 8.43], [-0.94, 6.54, 8.39], [4.09, 2.21, 8.43], [2.86, 4.4, 8.46], [1.63, 6.58, 8.43], [6.68, 2.21, 8.45], [5.41, 4.35, 8.49], [4.18, 6.53, 8.48], [-5.96, 6.56, 8.51], [-0.9, 2.15, 8.48], [-2.18, 4.3, 8.43], [-3.46, 6.53, 8.46], [1.6, 2.2, 8.48], [1.52, 8.09, 10.54], [-3.41, 3.56, 10.57], [-0.8, 3.63, 10.51], [-4.75, 5.73, 10.57], [2.82, 1.42, 10.5], [-2.17, 5.68, 10.43], [5.28, 1.88, 10.51], [1.62, 3.75, 10.55], [4.02, 3.82, 10.58], [0.34, 5.94, 10.42], [6.72, 3.8, 10.56], [2.84, 5.96, 10.58], [0.38, 1.46, 10.59], [1.69, 9.46, 0.18], [-8.45, 9.49, 0.22], [-9.73, 11.71, 0.23], [-4.65, 7.3, 0.18], [-5.94, 9.46, 0.18], [-7.21, 11.67, 0.19], [-8.42, 13.87, 0.19], [-3.37, 9.47, 0.22], [-4.69, 11.62, 0.23], [-5.91, 13.82, 0.19], [-0.81, 9.46, 0.24], [-2.12, 11.66, 0.28], [-3.4, 13.83, 0.22], [-12.24, 13.12, 2.26], [-7.19, 8.73, 2.26], [-8.47, 10.94, 2.27], [-9.72, 13.14, 2.27], [-4.67, 8.75, 2.26], [-5.95, 10.92, 2.27], [-7.19, 13.12, 2.26], [-2.13, 8.75, 2.28], [-3.41, 10.93, 2.29], [-4.66, 13.11, 2.27], [0.41, 8.72, 2.27], [-0.86, 10.92, 2.3], [-2.13, 13.13, 2.3], [-8.47, 12.39, 4.33], [-3.42, 8.03, 4.33], [-4.68, 10.21, 4.34], [-5.94, 12.39, 4.32], [-0.88, 8.01, 4.33], [-2.15, 10.2, 4.35], [-3.4, 12.4, 4.35], [-4.66, 14.58, 4.33], [0.39, 10.18, 4.34], [-9.73, 10.2, 4.35], [-10.99, 12.39, 4.34], [-5.93, 8.02, 4.33], [-7.21, 10.19, 4.33], [-7.21, 11.66, 6.38], [-8.48, 13.85, 6.38], [-3.44, 9.49, 6.4], [-4.68, 11.68, 6.39], [-5.93, 13.85, 6.38], [-0.9, 9.46, 6.4], [-2.15, 11.67, 6.42], [-3.39, 13.86, 6.4], [1.64, 9.44, 6.4], [-8.48, 9.45, 6.4], [-9.73, 11.65, 6.4], [-4.69, 7.3, 6.42], [-5.95, 9.48, 6.4], [-5.92, 10.97, 8.44], [-7.21, 13.13, 8.39], [-2.23, 8.75, 8.45], [-3.42, 10.97, 8.48], [-4.63, 13.17, 8.44], [0.32, 8.71, 8.45], [-0.92, 10.91, 8.49], [-2.11, 13.13, 8.49], [-12.27, 13.09, 8.49], [-7.2, 8.75, 8.48], [-8.46, 10.9, 8.44], [-9.74, 13.09, 8.45], [-4.71, 8.76, 8.5], [-4.73, 14.71, 10.54], [-9.67, 10.22, 10.57], [-7.04, 10.27, 10.53], [-10.97, 12.32, 10.56], [-3.52, 7.88, 10.54], [-8.37, 12.32, 10.43], [-1.09, 7.96, 10.46], [-4.63, 10.29, 10.56], [-2.24, 10.17, 10.59], [-5.87, 12.56, 10.44], [0.25, 10.12, 10.56], [-3.36, 12.49, 10.58], [-5.94, 8.03, 10.6], [-9.68, 3.7, 10.51]], "top_of_the_easiest_route_A": [[-15.15, 4.38, 19.22], [-3.14, 3.22, 19.2], [-2.56, 0.69, 19.21], [-8.22, 4.76, 19.21], [-5.67, 4.04, 19.2], [-5.11, 1.44, 19.2], [-10.78, 5.44, 19.21], [-7.6, 2.21, 19.21], [-6.98, -0.37, 19.22], [-12.61, 3.62, 19.21], [-10.09, 2.89, 19.21], [-9.49, 0.32, 19.22], [-6.3, 6.56, 19.22], [5.71, 5.42, 19.2], [6.29, 2.88, 19.21], [0.62, 6.95, 19.21], [3.18, 6.23, 19.2], [3.74, 3.63, 19.2], [-1.93, 7.63, 19.21], [1.25, 4.4, 19.21], [1.86, 1.82, 19.22], [-3.76, 5.81, 19.21], [-1.25, 5.08, 19.21], [-0.64, 2.51, 19.22], [-12.62, 13.13, 19.22], [-0.62, 11.98, 19.2], [-0.04, 9.44, 19.21], [-5.7, 13.52, 19.21], [-3.14, 12.8, 19.2], [-2.58, 10.2, 19.2], [-8.25, 14.2, 19.21], [-5.07, 10.97, 19.21], [-4.46, 8.39, 19.22], [-10.09, 12.38, 19.21], [-7.57, 11.64, 19.21], [-6.96, 9.08, 19.22], [-2.05, 1.56, 21.5], [-12.31, 1.55, 21.6], [-13.63, 3.63, 21.5], [-8.44, -0.75, 21.44], [-9.72, 1.51, 21.48], [-11.02, 3.68, 21.46], [-5.84, -0.76, 21.48], [-7.1, 1.33, 21.5], [-8.45, 3.56, 21.46], [-3.31, -0.72, 21.46], [-4.51, 1.46, 21.6], [-5.96, 3.51, 21.6], [-7.22, 5.77, 21.48], [6.8, 3.75, 21.5], [-3.46, 3.74, 21.6], [-4.78, 5.82, 21.5], [0.41, 1.44, 21.44], [-0.87, 3.7, 21.48], [-2.17, 5.87, 21.46], [3.01, 1.43, 21.48], [1.75, 3.52, 21.5], [0.4, 5.75, 21.46], [5.54, 1.46, 21.46], [4.34, 3.64, 21.6], [2.89, 5.7, 21.6], [1.63, 7.96, 21.48], [0.48, 10.32, 21.5], [-9.78, 10.31, 21.6], [-11.1, 12.38, 21.5], [-5.91, 8.01, 21.44], [-7.19, 10.26, 21.48], [-8.49, 12.44, 21.46], [-3.31, 8.0, 21.48], [-4.57, 10.09, 21.5], [-5.92, 12.32, 21.46], [-0.78, 8.03, 21.46], [-1.98, 10.21, 21.6], [-3.43, 12.26, 21.6], [-4.69, 14.53, 21.48], [-1.02, 1.03, 12.8], [-4.24, 4.38, 12.84], [-3.55, 1.8, 12.84], [-9.2, 5.8, 12.81], [-6.71, 5.07, 12.83], [-6.09, 2.5, 12.84], [-5.44, -0.0, 12.82], [-8.62, 3.2, 12.84], [-8.0, 0.68, 12.82], [-7.36, -1.83, 12.82], [-11.12, 4.0, 12.83], [-10.54, 1.4, 12.85], [-6.31, 6.54, 14.94], [-3.16, 3.25, 14.95], [-2.52, 0.7, 14.94], [-8.2, 4.71, 14.92], [-5.68, 3.98, 14.96], [-5.05, 1.44, 14.97], [-10.73, 5.45, 14.94], [-7.57, 2.15, 14.95], [-6.94, -0.39, 14.95], [-12.62, 3.61, 14.93], [-10.1, 2.88, 14.92], [-9.47, 0.32, 14.96], [-1.05, 1.07, 17.1], [-4.2, 4.36, 17.11], [-3.58, 1.79, 17.12], [-9.27, 5.81, 17.08], [-6.74, 5.09, 17.1], [-6.11, 2.54, 17.12], [-5.48, -0.03, 17.1], [-8.64, 3.26, 17.08], [-8.01, 0.71, 17.11], [-13.68, 4.72, 17.11], [-11.16, 3.99, 17.08], [-10.53, 1.43, 17.1], [7.81, 3.24, 12.82], [4.61, 6.57, 12.83], [5.29, 4.0, 12.83], [-0.36, 7.96, 12.83], [2.12, 7.25, 12.82], [2.75, 4.69, 12.83], [3.44, 2.15, 12.82], [0.22, 5.38, 12.83], [0.85, 2.86, 12.8], [1.5, 0.35, 12.86], [-2.31, 6.18, 12.85], [-1.71, 3.59, 12.83], [2.54, 8.72, 14.94], [5.68, 5.44, 14.95], [6.32, 2.89, 14.94], [0.65, 6.89, 14.93], [3.17, 6.17, 14.95], [3.8, 3.62, 14.96], [-1.89, 7.64, 14.92], [1.28, 4.34, 14.95], [1.91, 1.79, 14.92], [-3.79, 5.81, 14.93], [-1.26, 5.07, 14.92], [-0.62, 2.52, 14.93], [7.79, 3.26, 17.1], [4.64, 6.55, 17.11], [5.26, 3.98, 17.11], [-0.42, 7.99, 17.08], [2.11, 7.28, 17.1], [2.73, 4.73, 17.12], [3.37, 2.16, 17.1], [0.21, 5.45, 17.08], [0.84, 2.9, 17.1], [-4.84, 6.91, 17.1], [-2.31, 6.18, 17.08], [-1.68, 3.62, 17.1], [1.48, 9.82, 12.81], [-1.66, 13.07, 12.88], [-1.03, 10.53, 12.85], [-6.68, 14.55, 12.84], [-4.21, 13.81, 12.85], [-3.56, 11.27, 12.82], [-2.9, 8.75, 12.82], [-6.1, 11.96, 12.83], [-5.49, 9.43, 12.82], [-4.83, 6.94, 12.82], [-8.64, 12.77, 12.84], [-8.04, 10.18, 12.83], [-3.78, 15.29, 14.95], [-0.63, 12.0, 14.95], [0.01, 9.45, 14.95], [-5.67, 13.46, 14.94], [-3.15, 12.74, 14.97], [-2.53, 10.19, 14.97], [-8.21, 14.21, 14.92], [-5.05, 10.91, 14.95], [-4.42, 8.37, 14.94], [-10.11, 12.38, 14.93], [-7.58, 11.64, 14.91], [-6.95, 9.09, 14.94], [1.47, 9.82, 17.1], [-1.67, 13.11, 17.12], [-1.06, 10.55, 17.12], [-6.74, 14.56, 17.08], [-4.21, 13.85, 17.1], [-3.59, 11.29, 17.12], [-2.95, 8.73, 17.1], [-6.12, 12.02, 17.08], [-5.48, 9.47, 17.1], [-11.16, 13.48, 17.1], [-8.63, 12.75, 17.08], [-8.01, 10.2, 17.1], [-0.87, 0.73, 0.17], [-11.0, 0.76, 0.22], [-12.28, 2.98, 0.22], [-7.2, -1.43, 0.18], [-8.49, 0.73, 0.18], [-9.76, 2.94, 0.19], [-10.97, 5.14, 0.19], [-5.92, 0.74, 0.22], [-7.24, 2.89, 0.23], [-8.46, 5.09, 0.19], [-3.36, 0.73, 0.24], [-4.68, 2.93, 0.28], [-5.95, 5.11, 0.22], [-14.81, 4.42, 2.25], [-9.77, 0.02, 2.26], [-11.04, 2.23, 2.26], [-12.29, 4.44, 2.25], [-7.25, 0.04, 2.26], [-8.52, 2.22, 2.26], [-9.76, 4.42, 2.25], [-4.7, 0.04, 2.28], [-5.98, 2.22, 2.29], [-7.23, 4.41, 2.27], [-2.16, 0.02, 2.27], [-3.44, 2.22, 2.29], [-4.71, 4.43, 2.29], [-11.05, 3.71, 4.3], [-6.01, -0.66, 4.33], [-7.28, 1.52, 4.34], [-8.53, 3.71, 4.32], [-3.48, -0.66, 4.32], [-4.75, 1.52, 4.34], [-6.0, 3.71, 4.34], [-7.25, 5.9, 4.34], [-2.22, 1.52, 4.32], [-12.32, 1.51, 4.33], [-13.58, 3.72, 4.31], [-8.54, -0.67, 4.34], [-9.8, 1.51, 4.33], [-9.8, 3.0, 6.36], [-11.07, 5.21, 6.33], [-6.05, 0.82, 6.4], [-7.29, 3.01, 6.4], [-8.55, 5.19, 6.4], [-3.52, 0.81, 6.4], [-4.77, 3.0, 6.4], [-6.03, 5.19, 6.42], [-1.01, 0.84, 6.36], [-11.09, 0.77, 6.39], [-12.33, 3.0, 6.35], [-7.3, -1.37, 6.4], [-8.57, 0.81, 6.41], [-8.54, 2.3, 8.45], [-9.89, 4.46, 8.42], [-4.84, 0.11, 8.45], [-6.04, 2.31, 8.47], [-7.32, 4.49, 8.48], [-2.3, 0.12, 8.47], [-3.54, 2.29, 8.47], [-4.79, 4.47, 8.47], [-14.99, 4.56, 8.39], [-9.83, 0.08, 8.49], [-11.06, 2.24, 8.37], [-12.34, 4.54, 8.29], [-7.33, 0.1, 8.49], [-7.46, 5.96, 10.58], [-11.14, -0.36, 10.59], [-9.41, 1.44, 10.55], [-6.11, -0.78, 10.53], [-11.35, 2.56, 10.71], [-3.71, -0.61, 10.49], [-7.12, 1.56, 10.57], [-4.76, 1.58, 10.58], [-8.72, 3.84, 10.46], [-2.28, 1.64, 10.57], [-6.08, 3.78, 10.58], [-8.51, -0.73, 10.6], [7.98, 2.92, 0.18], [-2.16, 2.95, 0.22], [-3.43, 5.17, 0.23], [1.65, 0.76, 0.17], [0.36, 2.92, 0.17], [-0.91, 5.13, 0.19], [-2.12, 7.33, 0.19], [2.93, 2.93, 0.22], [1.61, 5.08, 0.23], [0.39, 7.28, 0.19], [5.49, 2.92, 0.24], [4.18, 5.12, 0.28], [2.9, 7.29, 0.22], [-5.96, 6.61, 2.26], [-0.92, 2.22, 2.25], [-2.19, 4.42, 2.26], [-3.44, 6.63, 2.26], [1.61, 2.24, 2.25], [0.33, 4.41, 2.26], [-0.91, 6.6, 2.26], [4.16, 2.23, 2.27], [2.87, 4.41, 2.29], [1.62, 6.59, 2.28], [6.69, 2.21, 2.27], [5.42, 4.41, 2.3], [4.14, 6.61, 2.29], [-2.22, 5.9, 4.32], [2.84, 1.53, 4.31], [1.57, 3.71, 4.33], [0.32, 5.9, 4.33], [5.39, 1.52, 4.32], [4.12, 3.71, 4.34], [2.86, 5.9, 4.35], [1.6, 8.08, 4.35], [6.65, 3.7, 4.34], [-3.48, 3.71, 4.33], [-4.74, 5.91, 4.33], [0.31, 1.53, 4.31], [-0.96, 3.71, 4.32], [-0.98, 5.21, 6.37], [-2.26, 7.4, 6.38], [2.8, 3.02, 6.39], [1.56, 5.2, 6.4], [0.3, 7.39, 6.4], [5.34, 2.99, 6.4], [4.09, 5.18, 6.41], [2.84, 7.38, 6.42], [7.86, 2.99, 6.42], [-2.26, 3.01, 6.38], [-3.52, 5.2, 6.38], [1.53, 0.84, 6.35], [0.26, 3.03, 6.38], [0.26, 4.56, 8.43], [-1.02, 6.74, 8.41], [4.0, 2.31, 8.45], [2.79, 4.51, 8.48], [1.55, 6.72, 8.48], [6.53, 2.25, 8.5], [5.32, 4.44, 8.48], [4.09, 6.64, 8.48], [-6.09, 6.65, 8.51], [-1.03, 2.34, 8.46], [-2.27, 4.5, 8.41], [-3.58, 6.69, 8.42], [1.46, 2.35, 8.43], [1.41, 8.29, 10.58], [-3.44, 3.75, 10.53], [-0.94, 3.95, 10.49], [-4.83, 5.85, 10.55], [2.58, 1.82, 10.51], [-2.31, 5.99, 10.39], [5.0, 1.47, 10.52], [1.46, 3.98, 10.56], [4.0, 3.79, 10.59], [0.19, 6.22, 10.49], [6.55, 3.71, 10.57], [2.78, 6.01, 10.58], [0.14, 1.72, 10.55], [1.66, 9.48, 0.18], [-8.47, 9.52, 0.22], [-9.75, 11.74, 0.23], [-4.67, 7.33, 0.18], [-5.96, 9.49, 0.18], [-7.23, 11.7, 0.19], [-8.45, 13.9, 0.19], [-3.39, 9.49, 0.22], [-4.71, 11.65, 0.23], [-5.93, 13.85, 0.19], [-0.83, 9.48, 0.24], [-2.14, 11.68, 0.28], [-3.42, 13.86, 0.22], [-12.28, 13.17, 2.26], [-7.24, 8.79, 2.26], [-8.51, 10.99, 2.27], [-9.76, 13.2, 2.26], [-4.72, 8.8, 2.26], [-5.99, 10.98, 2.26], [-7.24, 13.18, 2.26], [-2.17, 8.79, 2.28], [-3.45, 10.98, 2.29], [-4.7, 13.16, 2.27], [0.37, 8.77, 2.28], [-0.91, 10.97, 2.3], [-2.18, 13.18, 2.28], [-8.53, 12.48, 4.32], [-3.49, 8.1, 4.33], [-4.75, 10.28, 4.33], [-6.0, 12.47, 4.32], [-0.94, 8.08, 4.34], [-2.21, 10.26, 4.34], [-3.47, 12.47, 4.33], [-4.73, 14.66, 4.32], [0.32, 10.25, 4.34], [-9.79, 10.28, 4.34], [-11.05, 12.47, 4.34], [-6.01, 8.1, 4.33], [-7.27, 10.28, 4.33], [-7.29, 11.76, 6.37], [-8.57, 13.96, 6.37], [-3.54, 9.57, 6.4], [-4.77, 11.78, 6.39], [-6.03, 13.96, 6.38], [-0.98, 9.55, 6.42], [-2.24, 11.72, 6.36], [-3.51, 13.98, 6.36], [1.56, 9.56, 6.42], [-8.56, 9.55, 6.39], [-9.82, 11.75, 6.39], [-4.8, 7.39, 6.4], [-6.05, 9.58, 6.4], [-6.04, 11.08, 8.44], [-7.34, 13.26, 8.39], [-2.33, 8.91, 8.46], [-3.54, 11.08, 8.48], [-4.78, 13.3, 8.45], [0.24, 8.9, 8.5], [-1.0, 11.06, 8.5], [-2.26, 13.18, 8.3], [-12.36, 13.22, 8.5], [-7.34, 8.82, 8.49], [-8.56, 10.99, 8.41], [-9.86, 13.21, 8.43], [-4.84, 8.87, 8.48], [-4.97, 14.81, 10.58], [-9.74, 10.23, 10.55], [-7.18, 10.32, 10.5], [-11.09, 12.38, 10.55], [-3.65, 8.07, 10.53], [-8.58, 12.4, 10.4], [-1.17, 8.33, 10.51], [-4.77, 10.35, 10.55], [-2.31, 10.47, 10.59], [-6.14, 12.65, 10.45], [-3.72, 12.53, 10.58], [-6.08, 8.08, 10.59], [-13.41, 3.64, 10.42]]}, "run_times": ["search for forms and paths on the learned potential PET-MAD, 8 runs (107 to 417 atoms): 2 to 4,745 s each on 8 vCPUs (AMD EPYC, Intel Xeon).", "search for forms and paths on the learned potential PET-MAD, 2 runs (416 to 418 atoms): 7,199 to 7,959 s each on 60 vCPUs (AMD EPYC).", "force constants on the learned potential PET-MAD, from which DFT's optimiser starts, 9 runs (416 to 417 atoms): 66 to 158 s each on 32 vCPUs (AMD EPYC, Intel Xeon).", "r²SCAN relaxations of forms, paths and saddles in the DFT code, 12 runs (416 to 417 atoms): 17 to 145 s each on one H100.", "search for forms and paths on the learned potential PET-MAD, 6 runs (416 to 417 atoms): 3 to 1,112 s each on 32 vCPUs (AMD EPYC, Intel Xeon).", "r²SCAN single point, with a search for lower electronic states, in the DFT code, 12 runs (107 to 417 atoms): 32 to 313 s each on one H100.", "PBEsol stresses of the perfect crystal, for its lattice, in the DFT code (1 atoms): 4 s on 16 vCPUs (AMD EPYC).", "PBEsol single point, with a search for lower electronic states, in the DFT code, 5 runs (416 to 417 atoms): 61 to 81 s each on one H100.", "RPBE stresses of the perfect crystal, for its lattice, in the DFT code (1 atoms): 5 s on 16 vCPUs (AMD EPYC).", "RPBE single point, with a search for lower electronic states, in the DFT code, 5 runs (416 to 417 atoms): 84 to 100 s each on one H100.", "r²SCAN relaxations of forms, paths and saddles in the DFT code, 4 runs (107 to 108 atoms): 208 to 476 s each on 8 vCPUs (AMD EPYC 9755).", "PBEsol single point, with a search for lower electronic states, in the DFT code, 4 runs (107 to 108 atoms): 311 to 699 s each on 8 vCPUs (AMD EPYC, AMD EPYC 9755).", "RPBE single point, with a search for lower electronic states, in the DFT code, 4 runs (107 to 108 atoms): 339 to 741 s each on 8 vCPUs (AMD EPYC, AMD EPYC 9755).", "r²SCAN single point, with a search for lower electronic states, in the DFT code (108 atoms): 371 s on 16 vCPUs (AMD EPYC)."]}